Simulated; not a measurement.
{"formula": "Cu3MnO6", "space_group": "Cmmm", "property": "orbital make-up of the electronic states", "method": {"name": "r²SCAN+U (U = 3 eV on Cu and 1.7 eV on Mn), with Löwdin's projections of the states", "program": "our DFT code", "known_error": "In our tests on eleven compounds of Cr to Ni, VASP's U, which acts on other orbitals than our DFT code's, gave the d states 1 to 9 points more of the valence edge, in one made the lowest empty state another band's, and moved the d states' centre up by up to 0.4 eV and the anion's p down by up to 0.6 in the five where those were compared, while another choice of orbitals often changes a share by 10 to 60% of itself."}, "notes": ["Our DFT code projects the states on free atoms' orbitals, made orthogonal by Löwdin's method, and our own script averages over energy, so counts and shares are approximate.", "A shell's centre is the mean energy of the middle 80% of its filled states, over all its element's atoms, and its marks are the means around their 10% and 90% points. Its count includes its share of the bonds, so a formally empty shell has one too.", "What a shell has below the lowest energy that is counted, as in the 2s bands of N, O and F, is left out, so its count can be short.", "Energies are from the Fermi level, and states are counted down to −12 eV. A shell may have gaps between its marks, so its centre is a mean and needn't be a level. Weight in a distant band can pull a mark far out, and the centre too.", "The U lowers the filled states of the shell that it acts on and raises the empty ones, so these figures depend on its size.", "Densities of states are of both spins, and are converged to about 5%, except beside narrow peaks and in dips. Those at the Fermi level are averaged over about 0.1 eV, so beside a steep edge they take in its tail.", "The rest of the states lies in shells that aren't named, such as most elements' outer s, or in no orbital, as between the atoms. Most metals' empty p shells aren't projected on, so their neighbours' counts and shares take in part of that weight.", "The remaining notes are on the crystal's structure and ground state.", "r²SCAN+U can choose the wrong magnetic order, or give one to a crystal that really has none."], "caution": "The crystal's structure or ground state is in some doubt; see the notes after the results.", "values": {"filled_shells": {"Cu 3d": {"electrons_per_atom": 9.0, "centre_eV": -4.68, "lower_mark_eV": -6.7, "upper_mark_eV": -2.3}, "Mn 3d": {"electrons_per_atom": 4.9, "centre_eV": -3.93, "lower_mark_eV": -6.1, "upper_mark_eV": -1.7}, "O 2p": {"electrons_per_atom": 5.0, "centre_eV": -3.5, "lower_mark_eV": -6.6, "upper_mark_eV": -0.9}}, "states_at_the_fermi_level_per_eV_per_atom": 0.19, "mean_states_per_eV_per_atom_in_ranges_from_the_fermi_level": {"−1.5 to 0 eV": 0.5, "−0.3 to 0 eV": 0.25, "0 to 0.3 eV": 0.11, "0 to 1.5 eV": 0.27}, "shares_at_the_fermi_level_percent": {"O 2p": 62, "Cu 3d": 23, "Mn 3d": 11, "the rest": 4}, "states_at_the_fermi_level_per_eV_per_atom_of_its_element": {"Cu 3d": 0.14, "Mn 3d": 0.21, "O 2p": 0.2}}, "structure": {"cell": {"a": 6.947, "b": 9.611, "c": 2.968}, "sites": [["Cu", "2a", 0, 0, 0], ["Cu", "4f", 0.25, 0.25, 0.5], ["Mn", "2b", 0.5, 0, 0], ["O", "4j", 0, 0.3665, 0.5], ["O", "8p", 0.1917, 0.1267, 0]], "relaxed_in": "r²SCAN+U (U = 3 eV on Cu and 1.7 eV on Mn)", "starting_structure": "a calculated one from the Alexandria database"}, "ground_state": {"method": "r²SCAN+U", "program": "our DFT code", "energy_above_hull_meV_per_atom": 162, "magnetic_order": "ferrimagnetic", "kind_of_order_is_decided_in_this_method": false}, "notes_on_the_results": {"notes": ["Within 1.5 eV of the Fermi level the density of states, per eV and atom and averaged over about 0.1 eV, is highest (0.72) at −1.10 eV. Within 1.5 eV of the Fermi level it is lowest (0.090) at +0.25 eV.", "The remaining notes are on the crystal's structure and ground state.", "The electrons with a U may settle in several states, and this is the lowest that a search found in this cell.", "The crystal comes out as a metal with its U, which suits insulators: a U favours moments, and an order of charges or orbitals that would open a gap can be missed."]}, "run_times": {"this_property": ["Our DFT code, r²SCAN+U single point with density of states (10 atoms, 588 k-points, 3,168-point k-mesh for the density of states, spin-polarised): 61 s on 16 vCPUs (AMD EPYC)."]}}